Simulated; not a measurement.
{"formula": "In3VO6", "space_group": "R-3", "property": "band gap", "method": {"name": "HSE06, without phonons or spin–orbit coupling", "program": "dft", "known_error": "In our tests on seven magnetic oxides of Ti or V, HSE06's gap was 0.9 to 2.2 eV wider than the measured one."}, "notes": ["Those differ slightly, which adds to the error of any difference between the runs, and can by itself fail a check.", "The least direct gap is taken within one spin.", "HSE06 can hold up moments and open a false gap in a compound that is really a metal, as many with one d electron or a mixed valence are.", "HSE06 with spin–orbit coupling isn't set up here for magnets.", "Spin–orbit coupling, which is left out, may change this gap.", "Coordinates of k are in the reciprocal axes of the conventional cell.", "The remaining notes are on the crystal's structure and ground state.", "r²SCAN+U can choose the wrong magnetic order, or give one to a crystal that really has none."], "caution": "Some of these results are doubtful; see the notes after them.", "values": {"band_gap_eV": 1.55, "gap_type": "indirect", "valence_top_at": "zone-boundary point k = (0.5, 0.5, 0)", "conduction_bottom_at": "Γ", "least_direct_gap_eV": 1.88, "least_direct_gap_at": "Γ", "band_gap_with_spin_orbit_eV": null, "sizes_of_the_largest_moments_within_atomic_spheres_μB": {"V": 1.58}}, "structure": {"cell": {"a": 9.013, "c": 10.575}, "sites": [["In", "18f", 0.0421, 0.2676, 0.2061], ["V", "3a", 0, 0, 0], ["V", "3b", 0, 0, 0.5], ["O", "18f", 0.0246, 0.2061, 0.4023], ["O", "18f", 0.0261, 0.186, 0.8807]], "relaxed_in": "r²SCAN+U (U = 1 eV on V)", "starting_structure": "a calculated one from the Alexandria database"}, "ground_state": {"method": "r²SCAN+U", "program": "dft", "energy_above_hull_meV_per_atom": 31, "band_gap_eV": 0.44, "magnetic_order": "ferromagnetic", "kind_of_order_is_decided_in_this_method": false}, "notes_on_the_results": {"notes": ["Both edges belong to the majority spin.", "HSE06's state is the lower of two that were found with the d or f orbitals filled differently, by 40 meV per atom.", "The remaining notes are on the crystal's structure and ground state.", "The magnetic order is undecided, since the lowest states are too close to rank with confidence.", "The gap depends on the order: in r²SCAN+U and on the same k-points, another state, with a net moment of 1.0 μB per formula unit, has a gap that is 0.13 eV wider."]}, "run_times": {"this_property": ["HSE06 single point, 2 runs (20 atoms, 32 k-points, spin-polarised): 81 to 85 s each on 16 vCPUs.", "PBEsol+U single point (20 atoms, 3×3×3 k-mesh, spin-polarised): 28 s on 4 vCPUs (Intel Xeon Platinum 8259CL).", "PBEsol+U search for the lowest filling of the orbitals (20 atoms, 3×3×3 k-mesh, spin-polarised, light settings): 4.1 min on 4 vCPUs (AMD EPYC 9R45).", "PBEsol+U single point, 5 runs (20 atoms, 3×3×3 k-mesh, spin-polarised): 6 to 29 s each on 4 vCPUs, summing to 93 s.", "Together these used 69 vCPU-minutes."]}}